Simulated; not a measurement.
{"material": "amorphous SiO₂/largely crystalline HfO₂ with an oxide layer of 75% Li and 25% Sr", "family": "dipole layers between amorphous silica and largely crystalline hafnia", "design": {"dopant": "Sr", "codopant": "Li", "share": 75}, "added_cations_1e14_per_cm2": {"Li": 5.44, "Sr": 1.81}, "method": "Learned potentials made this structure. NEP89 quenched the two films, and PET-MAD relaxed them, and then, with every mass set to 25 u, melted the middle of the stack at 5000 K, held it at 3200 K for 4.5 ps, cooled it to 1400 K in 9 ps and then to 100 K, and relaxed it. r²SCAN at 500 eV (PAW, Γ point, dipole correction) then relaxed it for up to 12 steps, towards 0.12 eV/Å. Atoms tagged 0 stayed where the potentials put them, and those tagged 2 moved as one body. The undoped stacks' and crystalline oxides' values were calculated beforehand in the DFT code, with the same PAW files. A threshold shift is the vacuum step of a blank, which is the same stack with a layer of HfO₂, less this stack's.", "check_against_measurements": "This method missed its check: for six elements, differences between mean shifts were 0.32 V off, where 0.25 was allowed and predicting no change gives 0.44. That supports a large change's direction, and not its size. The other quantities are unchecked. No measured shift was compared for Li. Measured with Sr alone, in other stacks: the most negative of five caps of unknown dose (Kirsch et al., Applied Physics Letters, 2008), whose shifts were 0.25 to 0.6 V in size (Sivasubramani et al., VLSI Symposium 2007).", "limits": "There is no silicon channel, gate metal or fixed charge, and the layer was put at the interface by hand. The potentials have no explicit long-range electrostatics. PET-MAD's energies favour large dipoles more than r²SCAN's do, so it probably exaggerates differences between layers. The slab's free faces can set its gap. The melt's height is fixed by an assumed volume for each oxide, which the added thickness mostly repeats.", "note": "This is one small glass. Its step scatters from glass to glass by 0.6 to 1.2 V, depending on the layer, so only the mean of many is a prediction. A state's shares are as the DFT code divides it among the atoms, and another division would give other shares.", "zero_of_the_shifts": "The blank only adds HfO₂ to HfO₂, which should shift nothing, yet its vacuum step lies 0.26 ± 0.05 V from that of the stack with no layer, for an unknown cause. So the zero of these shifts is unsure by about that much, and those from the blank were mostly more negative than the measured ones.", "threshold_shift_of_all_cells_V": {"mean": -1.035, "standard_error": 0.076, "cells": 128, "mean_from_the_stack_with_no_layer": -0.77}, "r2SCAN": {"vacuum_step_hafnia_less_silica_eV": -0.044, "slab_gap_eV": 4.261, "highest_filled_state_shares": {"O": 0.95, "Si": 0.0, "Hf": 0.05, "Sr": 0.0, "Li": 0.0}, "lowest_empty_state_shares": {"O": 0.65, "Si": 0.14, "Hf": 0.12, "Sr": 0.05, "Li": 0.05}, "threshold_shift_V": -1.545, "largest_force_left_eV_per_angstrom": 0.118, "dopants": {"Li": {"effective_coordination_number": 3.21, "oxygen_bond_angstrom": 1.982, "share_of_its_oxygens_on_Si": 0.65, "share_of_its_oxygens_on_Hf": 0.71}, "Sr": {"effective_coordination_number": 4.65, "oxygen_bond_angstrom": 2.551, "share_of_its_oxygens_on_Si": 0.3, "share_of_its_oxygens_on_Hf": 0.8}}, "Si_O_Si_bridges": 42, "oxygens_on_one_Si": 12, "O_O_bonds": 0}, "structure_from_the_learned_potentials": {"cell_angstrom": [10.5, 10.5, 28.0], "elements": "O Si O O Si O O O O O O O Si Si O O Si Si O O Si O O O O O O Si Si O Si Si O Si Si Si O Si O O O Si Si O O O O O Si Si O O Si Si O O O O O O Si O O O O Si O O O O Si O O O O Hf O O Hf O O O O O O O Hf O O O O O O Hf O O O O Hf O O O Hf Hf O O Hf Hf O O O O O O O O Hf O Hf O Hf Hf O Hf O Hf O Hf O Hf Hf O Hf O O Hf O Hf Hf O O Hf O Hf Sr O O O Li Li Li Li Sr O Li Li O", "tags": "1110101000100111000001001001111110110001010111110001001000010100101100101222221122111122212121221122121111222111111212221222212121112121222112111111111111111", "positions_angstrom": [[2.361, 5.284, 10.312], [1.99, 6.54, 11.249], [10.385, 1.388, 10.763], [10.174, 3.996, 5.372], [4.826, 2.295, 11.421], [6.128, 1.006, 5.85], [5.498, 3.017, 12.679], [4.032, 7.667, 8.473], [0.287, 7.834, 7.688], [8.171, 8.088, 8.037], [5.776, 1.461, 10.412], [9.475, 1.37, 5.763], [5.433, 10.312, 6.744], [2.962, 3.979, 9.596], [9.762, 8.629, 10.049], [8.354, 10.272, 11.567], [9.619, 8.668, 8.438], [2.504, 10.096, 7.006], [2.319, 4.42, 5.75], [2.261, 8.677, 6.204], [0.765, 8.012, 6.144], [6.846, 6.999, 10.078], [1.303, 0.606, 6.633], [10.314, 9.224, 5.533], [6.946, 5.362, 12.126], [5.412, 8.695, 6.427], [7.575, 3.194, 5.674], [8.12, 1.526, 15.924], [4.215, 8.221, 12.153], [4.167, 3.429, 10.496], [6.942, 6.895, 11.694], [8.756, 1.237, 10.959], [10.012, 4.021, 10.045], [4.936, 7.294, 7.169], [4.471, 0.299, 13.376], [0.564, 2.91, 10.788], [6.409, 2.52, 7.976], [6.594, 1.3, 9.037], [6.242, 6.45, 7.616], [1.791, 2.852, 9.717], [8.523, 5.543, 8.596], [9.255, 8.897, 11.568], [10.264, 0.127, 6.417], [8.133, 1.302, 9.479], [9.106, 2.612, 16.627], [10.404, 9.254, 12.634], [3.258, 6.92, 12.216], [5.734, 7.721, 12.429], [9.132, 2.937, 6.08], [0.816, 5.0, 6.004], [6.099, 10.469, 8.227], [1.902, 7.778, 10.175], [6.217, 2.586, 6.351], [9.75, 4.507, 8.47], [8.792, 4.452, 13.653], [9.269, 3.171, 7.685], [0.504, 5.069, 7.602], [4.152, 6.164, 6.293], [0.719, 6.55, 5.44], [4.093, 8.986, 10.717], [3.755, 4.588, 6.523], [0.819, 3.188, 12.344], [2.544, 9.824, 8.598], [3.454, 4.271, 8.087], [0.711, 6.265, 12.175], [7.463, 6.754, 8.609], [5.993, 0.03, 13.513], [8.275, 2.345, 12.018], [3.888, 0.28, 6.603], [4.923, 3.544, 6.025], [3.129, 8.574, 9.463], [9.679, 10.195, 7.88], [1.159, 5.75, 17.692], [2.906, 2.511, 20.608], [0.18, 2.503, 20.803], [4.31, 7.753, 21.098], [2.938, 0.754, 22.559], [8.19, 0.755, 22.559], [2.584, 10.056, 15.637], [3.704, 9.286, 13.307], [0.174, 6.0, 20.807], [8.184, 4.254, 22.574], [3.835, 4.271, 18.816], [4.241, 7.726, 19.027], [3.823, 0.948, 14.724], [9.231, 6.004, 16.889], [9.557, 4.25, 21.098], [2.934, 4.252, 22.568], [0.5, 0.748, 22.618], [1.273, 8.531, 15.627], [2.898, 5.997, 20.611], [9.631, 7.485, 14.67], [8.148, 5.998, 20.613], [10.354, 4.183, 17.147], [8.157, 2.514, 20.613], [0.181, 9.498, 20.799], [6.97, 2.404, 15.118], [1.807, 8.099, 18.278], [1.648, 2.502, 22.19], [8.187, 7.751, 22.564], [7.361, 0.521, 16.984], [5.746, 7.758, 22.628], [6.823, 3.989, 13.784], [10.14, 9.495, 14.717], [4.12, 9.198, 16.618], [4.256, 2.668, 16.755], [4.31, 4.254, 21.098], [6.899, 2.506, 22.195], [5.427, 9.502, 20.806], [9.401, 4.34, 18.932], [1.465, 3.014, 17.339], [8.851, 0.632, 14.736], [9.511, 7.788, 18.916], [6.668, 4.787, 18.057], [7.107, 7.858, 17.916], [0.496, 7.751, 22.623], [8.029, 6.141, 18.506], [5.75, 0.754, 22.62], [9.562, 7.749, 21.095], [5.743, 4.254, 22.627], [10.202, 5.813, 13.862], [4.316, 0.756, 21.094], [2.935, 7.751, 22.565], [6.894, 6.003, 22.198], [5.431, 2.506, 20.805], [8.323, 9.642, 18.299], [5.424, 6.006, 20.812], [3.328, 9.459, 18.499], [2.905, 9.501, 20.61], [5.152, 4.451, 16.936], [0.163, 7.544, 17.181], [0.617, 4.688, 15.164], [1.647, 9.498, 22.19], [2.238, 0.416, 17.356], [8.157, 9.501, 20.611], [3.028, 2.354, 18.33], [0.493, 4.25, 22.624], [9.567, 0.75, 21.093], [6.897, 9.503, 22.192], [9.311, 0.651, 19.026], [5.905, 5.072, 15.127], [1.643, 5.998, 22.194], [1.135, 0.417, 14.41], [2.912, 6.231, 18.492], [5.787, 7.688, 15.914], [4.162, 0.756, 19.007], [4.046, 6.071, 16.841], [8.352, 7.644, 12.083], [5.416, 1.292, 15.926], [9.65, 2.787, 13.278], [8.573, 2.417, 18.756], [1.11, 0.246, 12.441], [2.106, 2.818, 14.675], [3.825, 1.181, 12.117], [7.556, 0.772, 13.264], [8.364, 4.201, 11.34], [9.529, 9.257, 16.728]]}, "structure_after_r2SCAN": {"cell_angstrom": [10.5, 10.5, 28.0], "elements": "O Si O O Si O O O O O O O Si Si O O Si Si O O Si O O O O O O Si Si O Si Si O Si Si Si O Si O O O Si Si O O O O O Si Si O O Si Si O O O O O O Si O O O O Si O O O O Si O O O O Hf O O Hf O O O O O O O Hf O O O O O O Hf O O O O Hf O O O Hf Hf O O Hf Hf O O O O O O O O Hf O Hf O Hf Hf O Hf O Hf O Hf O Hf Hf O Hf O O Hf O Hf Hf O O Hf O Hf Sr O O O Li Li Li Li Sr O Li Li O", "tags": "1110101000100111000001001001111110110001010111110001001000010100101100101222221122111122212121221122121111222111111212221222212121112121222112111111111111111", "positions_angstrom": [[2.35, 5.292, 10.332], [2.03, 6.568, 11.277], [10.437, 1.415, 10.564], [10.174, 3.996, 5.372], [4.906, 2.392, 11.409], [6.128, 1.006, 5.85], [5.611, 3.101, 12.658], [4.032, 7.667, 8.473], [0.287, 7.834, 7.688], [8.171, 8.088, 8.037], [5.759, 1.505, 10.378], [9.475, 1.37, 5.763], [5.433, 10.312, 6.744], [3.008, 4.022, 9.602], [9.821, 8.638, 10.018], [8.535, 10.376, 11.576], [9.619, 8.668, 8.438], [2.504, 10.096, 7.006], [2.319, 4.42, 5.75], [2.261, 8.677, 6.204], [0.765, 8.012, 6.144], [6.841, 7.052, 10.053], [1.303, 0.606, 6.633], [10.314, 9.224, 5.533], [7.289, 5.388, 11.995], [5.412, 8.695, 6.427], [7.575, 3.194, 5.674], [8.713, 1.619, 15.735], [4.341, 8.191, 12.125], [4.22, 3.549, 10.535], [7.1, 6.929, 11.643], [8.843, 1.326, 10.916], [10.149, 4.044, 10.011], [4.936, 7.294, 7.169], [4.74, 0.328, 13.218], [0.692, 2.864, 10.664], [6.409, 2.52, 7.976], [6.594, 1.3, 9.037], [6.242, 6.45, 7.616], [1.912, 2.828, 9.604], [8.523, 5.543, 8.596], [9.405, 8.992, 11.538], [10.264, 0.127, 6.417], [8.122, 1.324, 9.482], [9.732, 2.721, 16.35], [10.686, 9.342, 12.442], [3.33, 6.936, 12.21], [5.832, 7.619, 12.417], [9.132, 2.937, 6.08], [0.816, 5.0, 6.004], [6.099, 10.469, 8.227], [1.937, 7.793, 10.192], [6.217, 2.586, 6.351], [9.75, 4.507, 8.47], [9.194, 4.539, 13.541], [9.269, 3.171, 7.685], [0.504, 5.069, 7.602], [4.152, 6.164, 6.293], [0.719, 6.55, 5.44], [4.166, 8.97, 10.699], [3.755, 4.588, 6.523], [1.064, 3.011, 12.206], [2.544, 9.824, 8.598], [3.454, 4.271, 8.087], [0.766, 6.319, 12.228], [7.463, 6.754, 8.609], [6.262, 0.097, 13.095], [8.456, 2.474, 11.992], [3.888, 0.28, 6.603], [4.923, 3.544, 6.025], [3.153, 8.584, 9.471], [9.679, 10.195, 7.88], [1.924, 5.821, 17.436], [3.716, 2.625, 20.305], [0.99, 2.617, 20.5], [5.12, 7.866, 20.795], [3.748, 0.868, 22.256], [9.0, 0.869, 22.256], [3.066, 9.993, 15.442], [3.963, 9.321, 13.26], [0.984, 6.113, 20.504], [8.994, 4.368, 22.271], [4.594, 4.369, 18.527], [5.048, 7.818, 18.726], [4.281, 0.962, 14.634], [10.026, 6.107, 16.46], [10.367, 4.364, 20.795], [3.744, 4.365, 22.266], [1.309, 0.862, 22.315], [1.763, 8.387, 15.244], [3.707, 6.111, 20.308], [9.623, 7.759, 14.441], [8.957, 6.111, 20.31], [11.135, 4.228, 16.862], [8.967, 2.627, 20.31], [0.99, 9.612, 20.496], [7.497, 2.388, 14.908], [2.636, 8.208, 17.956], [2.458, 2.616, 21.887], [8.997, 7.864, 22.26], [8.038, 0.593, 16.818], [6.555, 7.871, 22.325], [7.225, 3.935, 13.521], [10.577, 9.53, 14.536], [4.791, 9.255, 16.264], [4.997, 2.733, 16.527], [5.12, 4.368, 20.795], [7.709, 2.619, 21.892], [6.236, 9.616, 20.503], [10.162, 4.481, 18.618], [2.2, 3.043, 17.027], [9.377, 0.723, 14.514], [10.274, 7.851, 18.662], [7.451, 4.888, 17.744], [7.904, 7.934, 17.616], [1.305, 7.865, 22.32], [8.811, 6.222, 18.196], [6.56, 0.868, 22.318], [10.372, 7.862, 20.792], [6.553, 4.368, 22.324], [10.416, 5.968, 14.049], [5.126, 0.87, 20.791], [3.745, 7.864, 22.262], [7.704, 6.117, 21.895], [6.241, 2.62, 20.502], [9.075, 9.758, 18.082], [6.233, 6.119, 20.509], [4.189, 9.571, 18.192], [3.714, 9.615, 20.307], [5.872, 4.516, 16.71], [0.969, 7.635, 17.022], [1.162, 4.687, 14.901], [2.456, 9.612, 21.887], [2.936, 0.438, 17.176], [8.966, 9.615, 20.308], [3.766, 2.409, 18.052], [1.302, 4.363, 22.321], [10.377, 0.864, 20.79], [7.707, 9.616, 21.889], [10.1, 0.778, 18.726], [6.544, 5.113, 14.885], [2.453, 6.112, 21.891], [1.645, 0.41, 14.253], [3.701, 6.326, 18.205], [6.549, 7.74, 15.597], [4.995, 0.866, 18.691], [4.799, 6.162, 16.565], [8.426, 7.788, 12.015], [5.914, 1.31, 15.704], [10.005, 2.773, 13.325], [9.33, 2.532, 18.472], [1.375, 0.43, 12.292], [2.634, 2.826, 14.286], [3.902, 1.276, 12.112], [7.847, 0.834, 13.272], [8.998, 4.504, 11.52], [10.344, 9.397, 16.577]]}, "run_times": ["melt and quench of 2 cells with the learned potential PET-MAD, 64 runs (157 atoms): 3,216 to 5,076 s each on 4 vCPUs (AMD EPYC).", "r²SCAN relaxation, 128 runs (157 atoms): 80 to 782 s each on 16 vCPUs (AMD EPYC, Intel Xeon).", "HSE06 single point, 4 runs (157 atoms): 375 to 654 s each on 16 vCPUs (AMD EPYC)."]}